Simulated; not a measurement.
{"reaction": "AlMe2Cl → AlMeCl + Me", "what": "Loss of Me from chlorodimethylaluminium (DMAC) as a radical, in the gas", "ligands": {"Me": "methyl"}, "about": "Each species is calculated as one uncharged molecule in vacuum, in its lowest form found, whatever its form in a real solid, liquid or vapour. Molecules are chosen to fill series, and some have never been made.", "series": ["Loss of Me from MMe2Cl as a radical, in the gas", "Loss of X from AlClX2 as a radical, in the gas", "Loss of Me from AlMe2Z as a radical, in the gas", "Loss of Me from AlMeₙCl₃₋ₙ as a radical, in the gas"], "method": {"program": "The DFT code, in Gaussian basis sets, with all electrons and scalar relativity (X2C).", "structures": "Shapes, conformers and spins were searched with the learned potential OrbMol-v2. The lowest few of each spin were then relaxed in PBE0-D3(BJ), which also gave the harmonic vibrations. That used x2c-TZVPPall on C and H, and the energies' basis on other atoms.", "energies": "Single points on those structures, each with a search for lower electronic states, in x2c-TZVPPall (quadruple zeta from K on) with added diffuse functions, and with no counterpoise correction. Open shells are unrestricted, and so is a singlet where that lowers it. Each species has the spin that is lowest in ωB97M-V, which is the main method. ωB97M(2) is a double hybrid.", "CCSD(T)": "On restricted Hartree–Fock orbitals, in x2c-TZVPPall, plus MP2's change on going to x2c-QZVPPall with added diffuse functions. Hf to Hg instead have cc-pwCVTZ-PP and cc-pwCVQZ-PP, with core potentials. The valence is correlated, with any shells just under it, and the rest is frozen. It isn't extrapolated to a complete basis.", "thermal_terms": "An ideal gas at 1 bar, of rigid rotors with PBE0-D3(BJ)'s unscaled harmonic vibrations. The entropy of modes under about 100 cm⁻¹ is damped by Grimme's formula. Only one conformer counts, so entropies and free energies of floppy molecules are rough. All the methods share these terms, and the spin–orbit shift.", "charges_and_bond_orders": "Intrinsic charges and spin populations come from the DFT code's own form of intrinsic atomic orbitals, and bond orders are Wiberg–Mayer indices in similar orbitals.", "spin_orbit_coupling": "Only degenerate radicals' first-order lowering is counted, from their PBE0 orbitals, or for a free atom from the DFT code's built-in PBE atom."}, "check_against_measurements": "This reaction counts as unchecked, as the check had too few cases like it. On 36 measured main-group bond enthalpies (nearly all to H, halogens or alkyls, and none of them to Ga or In), ωB97M-V is off by a mean of 10 kJ/mol (3.1%), and passes the marks that were set beforehand.", "check_of_the_search": "Of 139 random reactions that were searched again, with 2.5 times the effort and other random starts, 0 of 263 species and 2 of 32 saddles came out over 4 kJ/mol lower. The largest fall in a barrier was 41 kJ/mol (13%). The reaction enthalpies moved by a mean of 0.1 kJ/mol (0.04%). That leaves out 1 whose repeat hadn't ended.", "products_less_reactants": {"enthalpy_at_298_K_kJ_per_mol": {"ωB97M-V": 356.0, "PBE0-D3(BJ)": 333.0, "r²SCAN-D4": 320.3, "ωB97M(2)": 351.9, "CCSD(T)": 345.3}, "agreement": "The 5 values agree on its sign. They span 36 kJ/mol, or 10% of ωB97M-V's.", "its_parts_kJ_per_mol": {"ωB97M-V electronic energy": 368.8, "spin–orbit shift": 0.0, "PBE0-D3(BJ) zero-point energy": -16.6, "heating to 298 K": 3.8}, "PBE0-D3(BJ)_entropy_at_298_K_J_per_mol_K": 151, "ωB97M-V_Gibbs_energy_at_1_bar_kJ_per_mol": {"298 K": 311, "500 K": 279, "700 K": 248}, "D3(BJ)_dispersion's_part_of_PBE0's_value_kJ_per_mol": 4.6}, "the_broken_bond_in_PBE0-D3(BJ)": {"ligand": "Me", "distances_Å": {"Al–C": 1.941}, "bond_order": 0.83, "relaxed_force_constant_N_per_m": 238, "ligand's_intrinsic_charge_e": -0.37, "ligand's_Bader_charge_e": -0.74, "electronic_energy_to_part_the_unrelaxed_fragments_kJ_per_mol": 383, "their_relaxation_afterwards_kJ_per_mol": {"the rest": -1, "the ligand": -38}}, "ceilings_on_the_rate": {"method": "A rough ceiling, as no path was searched: the equilibrium constant, times the rate at which the two products would rejoin if every collision of hard spheres 5 Å across did so, and at most kT/h. A barrier to rejoining, a change of spin or the need to line up makes the real rate lower, perhaps by powers of ten. It's the forward rate alone, in the high-pressure limit, so a small molecule at a reactor's pressure can be far slower, and a surface far faster. The rates aren't checked against measurements, and an error of 10 kJ/mol changes one 8-fold at 300 °C. The methods share their entropies, whose error can be tenfold too, and isn't in the spread.", "200 °C": {"log10_of_the_rate_per_s": {"ωB97M-V": -21.3, "PBE0-D3(BJ)": -18.7, "r²SCAN-D4": -17.3, "ωB97M(2)": -20.8, "CCSD(T)": -20.1}, "spread_across_methods_in_powers_of_ten": 3.9, "in_ωB97M-V": {"set_by": "the products' parting", "ΔH_kJ_per_mol": 356, "log10_of_the_prefactor_of_exp(−ΔH/RT)_per_s": 18.0}}, "300 °C": {"log10_of_the_rate_per_s": {"ωB97M-V": -14.4, "PBE0-D3(BJ)": -12.3, "r²SCAN-D4": -11.2, "ωB97M(2)": -14.0, "CCSD(T)": -13.4}, "spread_across_methods_in_powers_of_ten": 3.3, "in_ωB97M-V": {"set_by": "the products' parting", "ΔH_kJ_per_mol": 355, "log10_of_the_prefactor_of_exp(−ΔH/RT)_per_s": 18.0}}, "400 °C": {"log10_of_the_rate_per_s": {"ωB97M-V": -9.6, "PBE0-D3(BJ)": -7.8, "r²SCAN-D4": -6.8, "ωB97M(2)": -9.3, "CCSD(T)": -8.8}, "spread_across_methods_in_powers_of_ten": 2.8, "in_ωB97M-V": {"set_by": "the products' parting", "ΔH_kJ_per_mol": 354, "log10_of_the_prefactor_of_exp(−ΔH/RT)_per_s": 17.9}}}, "species": [{"species": "AlMe2Cl", "name": "chlorodimethylaluminium (DMAC)", "formula": "C2H6AlCl", "spin": "singlet", "starts_relaxed": {"by the learned potential": 16, "by DFT, until clearly higher": 1}, "in_PBE0-D3(BJ)": {"bonds_to_the_centre": [{"ligand": "Me", "count": 2, "distances_Å": {"Al–C": 1.941}, "bond_order": 0.83, "relaxed_force_constant_N_per_m": 238, "ligand's_intrinsic_charge_e": -0.37}, {"ligand": "Cl", "count": 1, "distances_Å": {"Al–Cl": 2.114}, "bond_order": 0.94, "relaxed_force_constant_N_per_m": 235, "ligand's_intrinsic_charge_e": -0.39}], "angles_degrees": {"C–Al–C": [128], "C–Al–Cl": [116]}, "centre's_charge_e": {"intrinsic": 1.14, "Bader": 2.31}, "dipole_moment_D": 2.12, "highest_filled_level_eV": -7.92, "orbital_gap_eV": 7.22, "zero_point_energy_kJ_per_mol": 189.9, "entropy_at_298_K_J_per_mol_K": 350, "strongest_harmonic_infrared_bands_[cm⁻¹,km/mol]": [[454, 36], [693, 64], [722, 99], [748, 165], [1220, 48]], "atoms_Å": "Al 0.000 0.000 0.000; C -1.931 0.052 -0.186; H -2.400 -0.671 0.487; H -2.225 -0.234 -1.200; H -2.353 1.036 0.026; C 1.180 1.457 0.505; H 0.649 2.398 0.658; H 1.944 1.617 -0.261; H 1.714 1.215 1.428; Cl 0.928 -1.859 -0.391"}}, {"species": "AlMeCl", "name": "chloro(methyl)aluminium", "formula": "CH3AlCl", "spin": "doublet", "⟨S²⟩_in_ωB97M-V": 0.752, "starts_relaxed": {"by the learned potential": 24, "by DFT, until clearly higher": 3}, "in_PBE0-D3(BJ)": {"bonds_to_the_centre": [{"ligand": "Me", "count": 1, "distances_Å": {"Al–C": 1.962}, "bond_order": 0.88, "relaxed_force_constant_N_per_m": 205, "ligand's_intrinsic_charge_e": -0.34}, {"ligand": "Cl", "count": 1, "distances_Å": {"Al–Cl": 2.122}, "bond_order": 0.99, "relaxed_force_constant_N_per_m": 223, "ligand's_intrinsic_charge_e": -0.39}], "angles_degrees": {"C–Al–Cl": [116]}, "centre's_charge_e": {"intrinsic": 0.73, "Bader": 1.53}, "centre's_intrinsic_spin_population": 0.79, "dipole_moment_D": 2.03, "highest_filled_level_eV": -5.79, "orbital_gap_eV": 3.29, "zero_point_energy_kJ_per_mol": 95.2, "entropy_at_298_K_J_per_mol_K": 306, "strongest_harmonic_infrared_bands_[cm⁻¹,km/mol]": [[157, 5], [471, 64], [622, 54], [687, 49], [1435, 7]], "atoms_Å": "Al 0.000 0.000 0.000; C -0.785 0.395 -1.754; H -1.873 0.297 -1.684; H -0.428 -0.346 -2.475; H -0.541 1.392 -2.118; Cl -0.410 -1.925 0.793"}}, {"species": "Me", "name": "methyl radical", "formula": "CH3", "smiles": "[CH3]", "spin": "doublet", "⟨S²⟩_in_ωB97M-V": 0.753}], "run_times": ["search over shapes, conformers and spins, with the learned potential OrbMol-v2, 3 runs (4 to 10 atoms): 14 to 64 s each on 4 vCPUs (AMD EPYC).", "PBE0-D3(BJ) relaxations and vibrations, in the DFT code, 3 runs (4 to 10 atoms): 14 to 51 s each on 4 vCPUs (AMD EPYC, Intel Xeon).", "single points in four functionals, with PBE0's charges and bond orders, in the DFT code, 3 runs (4 to 10 atoms): 15 to 35 s each on 4 vCPUs (AMD EPYC).", "CCSD(T) in a triple-zeta basis, and MP2 in a quadruple-zeta one, in the DFT code, 2 runs (6 to 10 atoms): 11 to 15 s each on 8 vCPUs (AMD EPYC).", "CCSD(T) in a triple-zeta basis, and MP2 in a quadruple-zeta one, in the DFT code (4 atoms): 4 s on 4 vCPUs (AMD EPYC).", "PBE0-D3(BJ) single points of the two unrelaxed fragments, in the DFT code (6 atoms): 4 s on 4 vCPUs (AMD EPYC)."]}